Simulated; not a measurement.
{"formula": "NaEr(PO4)F", "space_group": "C2/m", "property": "lattice thermal conductivity", "of": {"temperature_K": 300}, "method": {"name": "the phonons' Boltzmann equation with three-phonon, four-phonon and isotope scattering, and wave-like tunnelling between branches, on forces from r²SCAN", "program": "Our DFT code, phono3py 4.13 and FourPhonon 1.3, with our own scripts for the force constants", "known_error": "In our test of r²SCAN near 300 K on 7 crystals with such strongly damped phonons, it was typically a factor of 1.4 from the measured value, and mostly too low."}, "notes": ["The conductivity is a mean over directions, for the perfect lattice as it is at 0 K, whether or not that survives to this temperature.", "The force constants were fitted to the forces in 86 randomly displaced supercells, with Born charges found by perturbation theory in our DFT code with r²SCAN.", "The strongest bonds set the cubic forces' share, which says little of a loosely held atom.", "The carriers' medians are weighted by the heat that each mode carries, and that of the free path needn't be the product of the other two. These medians follow whichever modes still carry the heat, so more scattering can raise them.", "Branches are counted from the lowest at each wavevector.", "The phonons' mesh has 490 wavevectors, and a listed mode's share of the heat is that of all its equivalent wavevectors together. The modes nearest Γ also stand for the longer waves that the mesh misses, so their shares, and those of the lowest frequencies, depend on the mesh. The four-phonon rates are sampled at random, so the lifetime and share of a mode that is scattered mostly that way can be far off.", "Tunnelling between branches is in the conductivity, and is left out of the shares of the heat and of the medians.", "The 4f levels of Er, which scatter phonons and hold heat in a real crystal, are left out.", "An element's sites are numbered in the order in which the structure lists them.", "Wavevectors q are in the reciprocal axes of the conventional cell.", "Our tests of these vibrations against measurement had no crystal with a partly filled 4f shell in the core.", "The remaining notes are on the crystal's structure and ground state.", "Er is calculated as trivalent, with its 4f electrons held in the core, so their moment and levels are left out. Its PAW file is pslibrary's, regenerated with an added f projector that was set by agreement with VASP.", "The gap in r²SCAN is usually too narrow, but the 4f levels that are left out, above all Pr's and Tb's, can really lie inside a wide gap, and make the real one narrower still."], "caution": "Some of these results are doubtful; see the notes after them.", "structure": {"cell": {"a": 8.849, "b": 6.876, "c": 6.423, "beta": 106.17}, "sites": [["Na", "4g", 0, 0.2058, 0], ["Er", "4i", 0.2165, 0, 0.6158], ["P", "4i", 0.3462, 0, 0.2236], ["O", "4i", 0.2418, 0, 0.9894], ["O", "4i", 0.4802, 0, 0.7715], ["O", "8j", 0.1949, 0.3232, 0.654], ["F", "4i", 0.0186, 0, 0.3118]], "relaxed_in": "r²SCAN", "starting_structure": "a measured one from the Crystallography Open Database"}, "values": {"conductivity_W_per_m_K": 2.0, "conductivity_by_axis_W_per_m_K": {"a": 2.1, "b": 2.0, "c": 1.9}, "principal_conductivities_W_per_m_K": [1.9, 2.0, 2.2], "isotopically_pure_conductivity_W_per_m_K": 2.0, "conductivity_in_100_nm_grains_W_per_m_K": 1.7, "conductivity_by_axis_within_one_100_nm_grain_W_per_m_K": {"a": 1.8, "b": 1.6, "c": 1.6}, "frequency_below_which_heat_is_carried_in_100_nm_grains_cm-1": {"50%": 66, "90%": 266}, "percent_of_heat_by_the_lowest_three_branches_in_100_nm_grains": 65, "lattice_thermal_diffusivity_mm2_per_s": 0.78, "isochoric_heat_capacity_MJ_per_m3_K": 2.57, "heat_carriers": {"median_free_path_nm": 12, "median_speed_km_per_s": 3.2, "median_lifetime_ps": 3.4, "percent_of_heat_capacity_that_carries_half_the_heat": 0.59}, "frequency_below_which_heat_is_carried_cm-1": {"50%": 58, "90%": 218}, "percent_of_heat_by_frequency_cm-1": {"0 to 50": 41, "50 to 100": 35, "100 to 150": 8, "150 to 200": 5, "200 to 250": 3, "250 to 300": 1, "300 to 350": 1, "350 to 400": 1, "400 to 450": 1, "over 450": 5}, "percent_of_heat_by_branch": {"1": 24, "2": 32, "3": 15, "4": 6, "5": 2, "6": 1, "7 to 48": 21}, "modes_that_carry_the_most_heat": [{"branch": 2, "at": "q = (1/5, 0, 0)", "equivalent_wavevectors": 2, "frequency_cm-1": 28, "speed_km_per_s": 3.8, "lifetime_ps": 33, "percent_of_heat": 4.9}, {"branch": 3, "at": "q = (0, 1/7, 0)", "equivalent_wavevectors": 2, "frequency_cm-1": 48, "speed_km_per_s": 6.7, "lifetime_ps": 10, "percent_of_heat": 4.4}, {"branch": 2, "at": "q = (0, 1/7, 1/7)", "equivalent_wavevectors": 4, "frequency_cm-1": 41, "speed_km_per_s": 4.0, "lifetime_ps": 12, "percent_of_heat": 3.4}, {"branch": 2, "at": "q = (1/5, 1/7, −1/7)", "equivalent_wavevectors": 4, "frequency_cm-1": 46, "speed_km_per_s": 3.8, "lifetime_ps": 12, "percent_of_heat": 3.1}, {"branch": 2, "at": "q = (0, 0, 1/7)", "equivalent_wavevectors": 2, "frequency_cm-1": 29, "speed_km_per_s": 3.7, "lifetime_ps": 21, "percent_of_heat": 2.9}, {"branch": 1, "at": "q = (0, 1/7, 1/7)", "equivalent_wavevectors": 4, "frequency_cm-1": 32, "speed_km_per_s": 3.2, "lifetime_ps": 13, "percent_of_heat": 2.4}, {"branch": 3, "at": "q = (1/5, 0, −1/7)", "equivalent_wavevectors": 2, "frequency_cm-1": 58, "speed_km_per_s": 5.8, "lifetime_ps": 6.3, "percent_of_heat": 2.2}, {"branch": 2, "at": "q = (1/5, 1/7, 0)", "equivalent_wavevectors": 4, "frequency_cm-1": 45, "speed_km_per_s": 4.1, "lifetime_ps": 7.2, "percent_of_heat": 2.2}], "heat_capacity_weighted_anharmonic_linewidth_percent_of_frequency": 4.8, "cubic_forces_at_classical_thermal_displacements_percent_of_harmonic": 13, "four_phonon_percent_of_heat_carrying_phonons_scattering": 22, "tunnelling_percent_of_conductivity": 20}, "ground_state": {"method": "r²SCAN", "program": "our DFT code", "energy_above_hull_meV_per_atom": 2, "magnetic_order_without_4f_moments": "none"}, "notes_on_the_results": {"notes": ["The direction of the lowest principal value lies 14° from the normal to a and b.", "The conductivity would be 33% higher without four-phonon scattering, and unchanged in the relaxation-time approximation.", "Our own correction for the longest sound waves, which phono3py's mesh samples poorly, gives 13% of the conductivity.", "The grains' walls are taken to scatter every phonon. The conductivity in grains includes 0.40 W/(m K) of tunnelling, which was calculated again with the walls' scattering added to the modes' widths. The values by axis within one grain include tunnelling.", "Tunnelling isn't calculated again for the mean values without four-phonon scattering and with one isotope of each element, but is held at 0.40 W/(m K).", "By the fitted force constants, the lowest optical mode at Γ is 85 cm⁻¹, with 81% of its kinetic energy on Na and 10% on Er; and the lowest mode of the waves that double the cell, at q = (0, 0, 1/2), is 56 cm⁻¹, with 46% of its kinetic energy on Er, 36% on O (19% on O3 and 14% on O2) and 14% on Na. A mode can be low because its atoms are heavy, so these shares needn't show which atom is held most loosely.", "At 300 K its phonons are strongly damped. Heat then also shifts their frequencies, which is left out, and can change the value by a third or more.", "A separate calculation of its harmonic spectrum, by frozen waves, found no imaginary mode at its own wavevectors."]}, "run_times": {"this_property": ["Drawing of randomly displaced supercells: 2 s on 4 vCPUs (AMD EPYC).", "Our DFT code, r²SCAN single point, 62 runs: from 7 s (80 atoms, 4 k-points) to 21 s (80 atoms, 12 k-points) on 16 vCPUs (AMD EPYC), summing to 12 min.", "Our DFT code, r²SCAN single point, 28 runs: from 11 s (48 atoms, 4 k-points) to 24 s (48 atoms, 2×2×2 k-mesh) on 4 vCPUs (AMD EPYC), summing to 9.0 min.", "Our DFT code, r²SCAN DFPT permittivity and Born charges with their ground state (16 atoms, 48 k-points): 57 s on 16 vCPUs (AMD EPYC).", "phono3py and FourPhonon, phonon Boltzmann transport with three-phonon scattering and randomly sampled four-phonon processes, after a fit of force constants to given forces (16 atoms, 490 three-phonon q-points): 9.2 min on 16 vCPUs (Intel Xeon).", "Together these used 6.4 vCPU-hours."]}}